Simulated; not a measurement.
{"formula": "Ca2YSn9", "space_group": "P4/mmm", "property": "plasma frequency and Fermi velocity", "method": {"name": "r²SCAN", "program": "The DFT code and BoltzTraP2 26.3.1", "known_error": "In our tests on 28 metals, its plasma frequencies missed the measured ones by 13% in the median and were mostly too high, most of all in the magnets Fe and FeSn, at 1.7 and 2.6 times the measured."}, "notes": ["BoltzTraP2 interpolated the bands from 16650 irreducible k-points. The sums over the Fermi surface are at 300 K, without spin–orbit coupling. The plasma frequency is Drude's, unscreened. All electrons are taken to have one mean free path λ, which isn't calculated. Correlations that make electrons heavier are left out.", "The remaining notes are on the crystal's structure and ground state.", "r²SCAN puts grey tin, the reference for Sn, about 0.1 eV per atom too far below white tin, the metal (against the real difference in Mehl et al., arXiv:2010.07168). So a metal's formation energy can be about 0.1 eV too high for each Sn atom, as our fit to measured intermetallics also finds, with a wide scatter. That changes its energy above the hull only where elemental Sn is a competing phase."], "values": {"plasma_frequency_eV": 5.62, "rms_fermi_velocity_1e5_m_per_s": 9.15, "resistivity_times_mean_free_path_1e-16_ohm_m2": 15.2, "lowest_plasma_frequency_eV": 5.56, "highest_plasma_frequency_eV": 5.74, "resistivity_times_mean_free_path_along_best_axis_1e-16_ohm_m2": 14.7, "resistivity_times_mean_free_path_along_worst_axis_1e-16_ohm_m2": 15.4}, "structure": {"cell": {"a": 4.719, "c": 14.155}, "sites": [["Ca", "2g", 0, 0, 0.3318], ["Y", "1a", 0, 0, 0], ["Sn", "1c", 0.5, 0.5, 0], ["Sn", "2e", 0, 0.5, 0.5], ["Sn", "2h", 0.5, 0.5, 0.3346], ["Sn", "4i", 0, 0.5, 0.1659]], "relaxed_in": "r²SCAN", "starting_structure": "a calculated one from the Alexandria database"}, "ground_state": {"method": "r²SCAN", "program": "dft", "energy_above_hull_meV_per_atom": 55, "magnetic_order": "none"}, "notes_on_the_results": {"notes": ["The plasma frequency is 5.56 eV in the ab plane and 5.74 along c, with a root mean square of 5.62. On their own k-mesh, these sums have 0.38 states per eV and atom at the Fermi level.", "The resistivity times λ is 15.4 × 10⁻¹⁶ Ω m² in the ab plane and 14.7 along c, with a harmonic mean of 15.2."]}, "run_times": {"this_property": ["r²SCAN single point with band energies (12 atoms, 144 k-points, bands at 40 k-points): 24 s on 4 vCPUs (AMD EPYC).", "r²SCAN single point with band energies, 25 runs (12 atoms, 144 k-points): from 12 s (bands at 84 k-points) to 97 s (bands at 2,082 k-points) on 16 vCPUs (AMD EPYC), summing to 24 min.", "BoltzTraP2, band interpolation and Boltzmann transport, 6 runs (12 atoms, 7 bands): from 8 s (40 irreducible k-points) to 87 s (2,940 irreducible k-points) on 4 vCPUs, summing to 2.5 min.", "BoltzTraP2, band interpolation and Boltzmann transport, 2 runs (12 atoms, 7 bands): 5.2 min (8,190 irreducible k-points) and 26 min (16,650 irreducible k-points) on 32 vCPUs (AMD EPYC).", "Together these used 23 vCPU-hours."]}}